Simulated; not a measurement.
{"formula": "C8H22CeCl3O3", "space_group": "P-1", "property": "electric field gradients and quadrupole couplings", "method": {"name": "r²SCAN+rVV10", "program": "dft", "known_error": "In our tests on 74 crystals, none a known magnet or with a U, 83 quadrupole couplings lay typically 10% from the measured ones, but small ones can be far off, and in four salts with nearly degenerate d orbitals Fe's Mössbauer splittings were mostly 1.6 to 3 times too large."}, "notes": ["The gradients are for atoms at rest. Vzz is the tensor's principal value of largest size. A coupling is the size of eQVzz/h, for the isotope's tabulated quadrupole moment Q (Stone, IAEA, INDC(NDS)-0833, 2021). A site's number counts its element's sites in the structure's order.", "Spin–orbit coupling is left out, which can move the gradients at and beside Ce. In our tests it moved some heavy elements' by next to nothing, and Bi's in Bi₂Se₃ by over half.", "The gradients are those of the magnetic state, whose order, uneven filling of the orbitals or slight distortion can give a site a gradient or an asymmetry that the structure's symmetry forbids. Where it makes a site's atoms differ, the largest is given. An NQR line leaves out the hyperfine field of that order, which would split it.", "Our tests had no ²H. Where water or a CH₃, NH₃ or NH₄ group turns, a measured coupling is an average, and can be far smaller.", "The remaining notes are on the crystal's structure and ground state.", "r²SCAN leaves the 4f electron of trivalent Ce at the Fermi level, which can make an insulator a metal. A partly filled 4f shell has several states in r²SCAN, and a calculation can end in one that is up to 0.1 eV per atom above the lowest.", "r²SCAN+rVV10 can choose the wrong magnetic order, or give one to a crystal that really has none."], "caution": "Some of these results are doubtful; see the notes after them.", "structure": {"cell": {"a": 5.624, "b": 11.242, "c": 12.896, "alpha": 70.88, "beta": 79.65, "gamma": 78.41}, "sites": [["Ce", "2i", 0.1793, 0.1608, 0.0293], ["H", "2i", 0.0173, 0.3194, 0.6518], ["H", "2i", -0.0039, 0.6005, 0.2501], ["H", "2i", 0.0959, 0.8289, 0.5526], ["H", "2i", 0.069, 0.2564, 0.2536], ["H", "2i", 0.0524, 0.5547, 0.5634], ["H", "2i", 0.0994, 0.0787, 0.5474], ["H", "2i", 0.1158, 0.2417, 0.4851], ["H", "2i", 0.1849, 0.1149, 0.8081], ["H", "2i", 0.2465, 0.036, 0.3671], ["H", "2i", 0.2848, 0.3822, 0.3281], ["H", "2i", 0.2665, 0.4375, 0.9487], ["H", "2i", 0.323, 0.529, 0.6236], ["H", "2i", 0.3448, 0.4181, 0.1824], ["H", "2i", 0.3123, 0.4573, 0.5217], ["H", "2i", 0.3458, 0.8571, 0.2987], ["H", "2i", 0.4402, 0.3227, 0.7684], ["H", "2i", 0.4101, 0.1573, 0.6255], ["H", "2i", 0.4077, 0.7201, 0.4118], ["H", "2i", 0.4635, 0.1065, 0.4005], ["H", "2i", 0.5246, 0.3576, 0.9621], ["H", "2i", 0.4329, 0.6828, 0.7335], ["H", "2i", 0.5499, 0.144, 0.1875], ["C", "2i", 0.124, 0.3685, 0.6837], ["C", "2i", 0.0893, 0.1556, 0.4696], ["C", "2i", 0.2076, 0.4835, 0.593], ["C", "2i", 0.2611, 0.228, 0.2681], ["C", "2i", 0.2777, 0.1236, 0.3782], ["C", "2i", 0.3371, 0.2741, 0.735], ["C", "2i", 0.371, 0.3436, 0.2606], ["C", "2i", 0.508, 0.2094, 0.6579], ["O", "2i", 0.2397, 0.1789, 0.8315], ["O", "2i", 0.3656, 0.3587, 0.9402], ["O", "2i", 0.3773, 0.1779, 0.1775], ["Cl", "2i", 0.1027, 0.9575, 0.7711], ["Cl", "2i", 0.1721, 0.6295, 0.9717], ["Cl", "2i", 0.2813, 0.8983, 0.0323]], "relaxed_in": "r²SCAN+rVV10", "starting_structure": "a measured one from the Crystallography Open Database"}, "values": {"sites": {"Ce": {"Vzz_1e21_V_per_m2": null}, "H1": {"Vzz_1e21_V_per_m2": 2.7, "asymmetry": 0.02, "isotope": "2H", "quadrupole_coupling_size_MHz": 0.187, "highest_NQR_line_MHz": 0.141}, "H2": {"Vzz_1e21_V_per_m2": 2.71, "asymmetry": 0.03, "isotope": "2H", "quadrupole_coupling_size_MHz": 0.187, "highest_NQR_line_MHz": 0.141}, "H3": {"Vzz_1e21_V_per_m2": 2.78, "asymmetry": 0.02, "isotope": "2H", "quadrupole_coupling_size_MHz": 0.192, "highest_NQR_line_MHz": 0.145}, "H4": {"Vzz_1e21_V_per_m2": 2.62, "asymmetry": 0.09, "isotope": "2H", "quadrupole_coupling_size_MHz": 0.181, "highest_NQR_line_MHz": 0.14}, "H5": {"Vzz_1e21_V_per_m2": 2.87, "asymmetry": 0.02, "isotope": "2H", "quadrupole_coupling_size_MHz": 0.198, "highest_NQR_line_MHz": 0.15}, "H6": {"Vzz_1e21_V_per_m2": 2.76, "asymmetry": 0.02, "isotope": "2H", "quadrupole_coupling_size_MHz": 0.191, "highest_NQR_line_MHz": 0.144}, "H7": {"Vzz_1e21_V_per_m2": 2.84, "asymmetry": 0.02, "isotope": "2H", "quadrupole_coupling_size_MHz": 0.196, "highest_NQR_line_MHz": 0.148}, "H8": {"Vzz_1e21_V_per_m2": 3.35, "asymmetry": 0.17, "isotope": "2H", "quadrupole_coupling_size_MHz": 0.231, "highest_NQR_line_MHz": 0.184}, "H9": {"Vzz_1e21_V_per_m2": 2.76, "asymmetry": 0.03, "isotope": "2H", "quadrupole_coupling_size_MHz": 0.19, "highest_NQR_line_MHz": 0.144}, "H10": {"Vzz_1e21_V_per_m2": 2.84, "asymmetry": 0.02, "isotope": "2H", "quadrupole_coupling_size_MHz": 0.196, "highest_NQR_line_MHz": 0.148}, "H11": {"Vzz_1e21_V_per_m2": 3.75, "asymmetry": 0.11, "isotope": "2H", "quadrupole_coupling_size_MHz": 0.259, "highest_NQR_line_MHz": 0.202}, "H12": {"Vzz_1e21_V_per_m2": 2.78, "asymmetry": 0.02, "isotope": "2H", "quadrupole_coupling_size_MHz": 0.192, "highest_NQR_line_MHz": 0.145}, "H13": {"Vzz_1e21_V_per_m2": 2.79, "asymmetry": 0.03, "isotope": "2H", "quadrupole_coupling_size_MHz": 0.193, "highest_NQR_line_MHz": 0.146}, "H14": {"Vzz_1e21_V_per_m2": 2.82, "asymmetry": 0.02, "isotope": "2H", "quadrupole_coupling_size_MHz": 0.195, "highest_NQR_line_MHz": 0.147}, "H15": {"Vzz_1e21_V_per_m2": 2.75, "asymmetry": 0.02, "isotope": "2H", "quadrupole_coupling_size_MHz": 0.19, "highest_NQR_line_MHz": 0.143}, "H16": {"Vzz_1e21_V_per_m2": 2.62, "asymmetry": 0.07, "isotope": "2H", "quadrupole_coupling_size_MHz": 0.181, "highest_NQR_line_MHz": 0.139}, "H17": {"Vzz_1e21_V_per_m2": 2.76, "asymmetry": 0.03, "isotope": "2H", "quadrupole_coupling_size_MHz": 0.191, "highest_NQR_line_MHz": 0.145}, "H18": {"Vzz_1e21_V_per_m2": 2.82, "asymmetry": 0.02, "isotope": "2H", "quadrupole_coupling_size_MHz": 0.195, "highest_NQR_line_MHz": 0.147}, "H19": {"Vzz_1e21_V_per_m2": 2.71, "asymmetry": 0.03, "isotope": "2H", "quadrupole_coupling_size_MHz": 0.187, "highest_NQR_line_MHz": 0.142}, "H20": {"Vzz_1e21_V_per_m2": 3.49, "asymmetry": 0.13, "isotope": "2H", "quadrupole_coupling_size_MHz": 0.241, "highest_NQR_line_MHz": 0.189}, "H21": {"Vzz_1e21_V_per_m2": 2.78, "asymmetry": 0.04, "isotope": "2H", "quadrupole_coupling_size_MHz": 0.192, "highest_NQR_line_MHz": 0.146}, "H22": {"Vzz_1e21_V_per_m2": 3.36, "asymmetry": 0.17, "isotope": "2H", "quadrupole_coupling_size_MHz": 0.232, "highest_NQR_line_MHz": 0.184}, "C1": {"Vzz_1e21_V_per_m2": -0.53, "asymmetry": 0.27}, "C2": {"Vzz_1e21_V_per_m2": 0.59, "asymmetry": 0.79}, "C3": {"Vzz_1e21_V_per_m2": 0.47, "asymmetry": 0.31}, "C4": {"Vzz_1e21_V_per_m2": 4.66, "asymmetry": 0.09}, "C5": {"Vzz_1e21_V_per_m2": -0.73, "asymmetry": 0.5}, "C6": {"Vzz_1e21_V_per_m2": 4.78, "asymmetry": 0.2}, "C7": {"Vzz_1e21_V_per_m2": 0.52, "asymmetry": 0.49}, "C8": {"Vzz_1e21_V_per_m2": 0.55, "asymmetry": 0.54}, "O1": {"Vzz_1e21_V_per_m2": -16.2, "asymmetry": 0.78, "isotope": "17O", "quadrupole_coupling_size_MHz": 10.0, "highest_NQR_line_MHz": 2.74}, "O2": {"Vzz_1e21_V_per_m2": -13.4, "asymmetry": 0.76, "isotope": "17O", "quadrupole_coupling_size_MHz": 8.27, "highest_NQR_line_MHz": 2.28}, "O3": {"Vzz_1e21_V_per_m2": -16.3, "asymmetry": 0.76, "isotope": "17O", "quadrupole_coupling_size_MHz": 10.1, "highest_NQR_line_MHz": 2.78}, "Cl1": {"Vzz_1e21_V_per_m2": -1.94, "asymmetry": 0.82, "Vzz_axis": "at 50° to the line to its nearest atom, an H", "isotope": "35Cl", "quadrupole_coupling_size_MHz": 3.84, "highest_NQR_line_MHz": 2.12}, "Cl2": {"Vzz_1e21_V_per_m2": -4.36, "asymmetry": 0.67, "Vzz_axis": "at 71° to the line to its nearest atom, an H", "isotope": "35Cl", "quadrupole_coupling_size_MHz": 8.6, "highest_NQR_line_MHz": 4.61}, "Cl3": {"Vzz_1e21_V_per_m2": -4.72, "asymmetry": 0.54, "Vzz_axis": "at 82° to the line to its nearest atom, an H", "isotope": "35Cl", "quadrupole_coupling_size_MHz": 9.32, "highest_NQR_line_MHz": 4.88}}}, "ground_state": {"method": "r²SCAN+rVV10", "program": "dft", "energy_above_hull_meV_per_atom": 51, "magnetic_order": "ferromagnetic", "kind_of_order_is_decided_in_this_method": false}, "notes_on_the_results": {"notes": ["In 10²¹ V/m², Vzz comes out as +8.66 (asymmetry 0.51) at Ce. That isn't given as a value, since the f shell may be partly filled, and this calculation can't be relied on for which of its orbitals are filled.", "By Löwdin's projections, Cl1's p orbital along the axis of Vzz holds 1.88 electrons, and the two across it 1.84 each on average; Cl2's p orbital along the axis of Vzz holds 1.91 electrons, and the two across it 1.82 each on average; Cl3's p orbital along the axis of Vzz holds 1.90 electrons, and the two across it 1.80 each on average. These counts move charge from anions to cations, so they compare only between sites with like neighbours, and to about 0.03 electron. In our tests an imbalance of under 0.2 electron followed the gradient poorly.", "Where the asymmetry is near 1, Vzz's sign and axis say little.", "The remaining notes are on the crystal's structure and ground state.", "Its volume ends 5% smaller than in the measured structure from which it began. The calculation leaves out thermal and zero-point expansion.", "The magnetic order is undecided, since the lowest states are too close to rank with confidence.", "The magnetic order is in doubt, since the runs that ranked the orders may have filled the orbitals differently.", "Beside the open 4f shell of trivalent Ce, the gap in r²SCAN+rVV10 usually opens at the 4f levels, and one of this size was typically a third of HSE06's in our tests."]}, "run_times": {"this_property": ["r²SCAN+rVV10 single point with electric field gradients (74 atoms, 72 k-points, spin-polarised): 8.8 min on 16 vCPUs (AMD EPYC).", "r²SCAN+rVV10 single point (74 atoms, 72 k-points, spin-polarised): 9.3 min on 16 vCPUs (AMD EPYC).", "Together these used 4.8 vCPU-hours."]}}